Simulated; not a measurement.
{"material": "amorphous Al₂Zr₂O₇ on monolayer WSe₂", "family": "amorphous insulators on monolayer channels", "design": {"channel": "WSe2", "host": "Al", "guest": "Zr", "share": 0.5, "nitrogen": 0}, "what": "one periodic stack of amorphous Al₂Zr₂O₇ and monolayer WSe₂, with two interfaces", "formula": "Al24W12Zr24H8O88Se24", "method": "A stack is periodic, with one perfect trigonal prismatic sheet of 12 formula units between the two faces of a film of the insulator. The film was melted and quenched alone by the learned potential PET-MAD, with every mass set to 25 u, and four hydrogens on each face, which extra anions balance (two H₂O in an oxide). Restraints kept it within 21 Å, the anions apart, and each hydrogen on an anion near its face. That potential, with D3's dispersion, laid the sheet on the film and set the stack's height. Then r²SCAN+rVV10 relaxed its atoms for up to about eight steps at Γ, and r²SCAN at one other k-point lined up the sheet and the film's middle by the potentials at their atoms. The insulator's edges are medians over 6 cells of the glass alone, which PET-MAD quenched and r²SCAN relaxed. They are from PBE0 with 1/ε∞ of exact exchange, in one snapshot of PET-MAD's zero-point and 300 K vibrations. The sheet is cut from the 2H crystal, as r²SCAN+rVV10 relaxes that. Its edges are the free sheet's in HSE06, each moved as spin–orbit coupling moves r²SCAN's. The code is our DFT code, but for the crystal, the spin–orbit shifts and the glass's ε∞, which are VASP's.", "check_against_measurements": {"summary": "This method failed its check, against 20 barriers for holes by photoemission on MoS₂ and WS₂ of one or more layers. A change of insulator was 1.31 eV off (root mean square), where 0.5 was allowed and predicting no change gives 1.28. The values were 1.0 eV off, and the worst, one each of TiO₂ and ZnO, 2.5 eV. Three changes of channel on silica were 0.95 eV off, against 0.57. Six conduction edges by internal photoemission were from 0.4 eV too low to 1.4 eV too high. These figures are from before hydrogen was tethered to the anions in the melt. The channel's gap, which the barrier for electrons subtracts, is unchecked, as are the density, the permittivity and the bonds.", "properties": {}}, "caveats": ["The barriers rest on the dipoles of the film's faces, which the potential and the assumed amount of hydrogen set, and the standard errors leave that out. The potential feels no long-range field, and nothing keeps a film unpolarised. So a stack's barriers are for the film's middle, between faces whose own can differ by 2 eV. An insulator that is grown on a sheet may meet it quite differently, and its screening of the sheet's gap isn't included.", "A stack has a gap if r²SCAN gives it over 0.3 eV at its one k-point. The others are averaged in, and the mean is unsound if they are the majority.", "By our own rule, a cell is partly crystallised if its cations' strongest Bragg peak is over half a perfect crystal's. Glassy ones have 0.15 to 0.4 of it, and some lie between.", "The hybrid's gaps of these glasses can miss those of real films by about 2 eV either way. Silica's is 9.9 eV against a measured 8.9 (Afanas'ev and Stesmans, 2000).", "The quick quench leaves defects in some films, such as molecules of water, or silicon with under four anions."], "this_stack": {"electron_barrier_ev": 1.417, "hole_barrier_ev": 3.156, "r2scan_gap_at_one_k_point_ev": 2.259}, "mean_of_all_stacks": {"electron_barrier_ev": 1.216, "hole_barrier_ev": 3.355, "percent_with_a_gap": 100.0}, "partly_crystallised": false, "strongest_bragg_peak_of_the_cations": 0.431, "closest_pair_across_without_hydrogen": {"atoms": "Se–O", "angstrom": 2.99}, "hydrogens_on_no_anion": 0, "oxygens_with_two_or_more_hydrogens": 2, "quench_ps": 14.4, "structure_from_learned_potential": {"lattice_angstrom": [[11.424, 0.0, 0.0], [-5.712, 9.894, 0.0], [0.0, 0.0, 24.629]], "sites_fractional": [["W", 0.1712, 0.6632, 0.0587], ["Se", 0.8397, 0.3303, 0.9907], ["Se", 0.8371, 0.3286, 0.125], ["W", 0.3378, 0.9958, 0.0576], ["Se", 0.0045, 0.6635, 0.9915], ["Se", 0.0042, 0.663, 0.1259], ["W", 0.1709, 0.1614, 0.058], ["Se", 0.8382, 0.8292, 0.9901], ["Se", 0.8378, 0.8297, 0.1257], ["W", 0.339, 0.4947, 0.0585], ["Se", 0.0051, 0.1633, 0.9904], ["Se", 0.0046, 0.1612, 0.126], ["W", 0.5052, 0.8304, 0.0574], ["Se", 0.1723, 0.4946, 0.9931], ["Se", 0.1719, 0.4958, 0.1262], ["W", 0.5041, 0.3285, 0.058], ["Se", 0.1714, 0.9954, 0.9899], ["Se", 0.1721, 0.996, 0.1257], ["W", 0.6723, 0.6629, 0.0579], ["Se", 0.3375, 0.3283, 0.9906], ["Se", 0.3377, 0.3274, 0.1255], ["W", 0.8384, 0.9959, 0.0577], ["Se", 0.5047, 0.6617, 0.9907], ["Se", 0.5058, 0.6644, 0.1246], ["W", 0.6715, 0.1622, 0.0575], ["Se", 0.3369, 0.8278, 0.9903], ["Se", 0.3389, 0.8303, 0.1254], ["W", 0.838, 0.4964, 0.0582], ["Se", 0.5053, 0.1625, 0.9901], ["Se", 0.505, 0.1621, 0.1252], ["W", 0.0047, 0.8302, 0.0583], ["Se", 0.6712, 0.4954, 0.9908], ["Se", 0.6708, 0.4953, 0.1255], ["W", 0.0042, 0.3276, 0.0589], ["Se", 0.6719, 0.996, 0.9898], ["Se", 0.6716, 0.9963, 0.1251], ["Zr", 0.3765, 0.1009, 0.4666], ["O", 0.3447, 0.4858, 0.464], ["Al", 0.9616, 0.0621, 0.382], ["O", 0.6065, 0.7772, 0.676], ["O", 0.2312, 0.9997, 0.6329], ["Al", 0.6385, 0.6589, 0.7103], ["Al", 0.3036, 0.6587, 0.6013], ["O", 0.2842, 0.9302, 0.7396], ["O", 0.1799, 0.6064, 0.4913], ["O", 0.0315, 0.2738, 0.5479], ["Zr", 0.3944, 0.3707, 0.7276], ["O", 0.5981, 0.7298, 0.4471], ["O", 0.8711, 0.4673, 0.5326], ["O", 0.2439, 0.7702, 0.5773], ["O", 0.8137, 0.2389, 0.4905], ["Zr", 0.6691, 0.2909, 0.5257], ["O", 0.4248, 0.2426, 0.6486], ["O", 0.2526, 0.5858, 0.7921], ["O", 0.9435, 0.9641, 0.5274], ["O", 0.2828, 0.3721, 0.792], ["Al", 0.0068, 0.4624, 0.6493], ["Zr", 0.8012, 0.1449, 0.7889], ["O", 0.8884, 0.7048, 0.4935], ["O", 0.3983, 0.9965, 0.407], ["Zr", 0.0142, 0.422, 0.5128], ["Zr", 0.459, 0.4908, 0.521], ["O", 0.0618, 0.5544, 0.8905], ["O", 0.4944, 0.4668, 0.875], ["O", 0.0853, 0.6692, 0.8044], ["O", 0.4542, 0.8353, 0.7517], ["O", 0.0792, 0.2254, 0.3512], ["Zr", 0.8362, 0.6262, 0.5682], ["O", 0.321, 0.6165, 0.8896], ["O", 0.0858, 0.5168, 0.7125], ["Al", 0.5462, 0.9896, 0.5536], ["Zr", 0.9247, 0.9075, 0.7699], ["Al", 0.2528, 0.779, 0.5047], ["O", 0.3884, 0.237, 0.4092], ["O", 0.0874, 0.7538, 0.6876], ["O", 0.6637, 0.6615, 0.5386], ["Al", 0.053, 0.3601, 0.3693], ["O", 0.2065, 0.075, 0.5114], ["O", 0.6174, 0.9431, 0.4035], ["O", 0.5416, 0.9018, 0.6125], ["O", 0.557, 0.7752, 0.8432], ["O", 0.9829, 0.1861, 0.7431], ["O", 0.8526, 0.5188, 0.7489], ["Zr", 0.9853, 0.9498, 0.6135], ["Zr", 0.1263, 0.3813, 0.7531], ["O", 0.7383, 0.2889, 0.7944], ["Zr", 0.5687, 0.3542, 0.8542], ["O", 0.119, 0.1554, 0.613], ["O", 0.694, 0.3952, 0.343], ["O", 0.9745, 0.3366, 0.8158], ["Al", 0.6534, 0.1464, 0.6575], ["O", 0.4061, 0.4034, 0.3408], ["O", 0.1413, 0.5018, 0.5989], ["Al", 0.9139, 0.6432, 0.6992], ["O", 0.2294, 0.2599, 0.2593], ["O", 0.6699, 0.9475, 0.5236], ["Al", 0.4983, 0.5568, 0.3054], ["O", 0.8244, 0.3367, 0.2503], ["Al", 0.9038, 0.1187, 0.6767], ["O", 0.0993, 0.0369, 0.4011], ["O", 0.9531, 0.9844, 0.6925], ["O", 0.0264, 0.8018, 0.5827], ["O", 0.844, 0.8252, 0.4213], ["O", 0.6303, 0.0429, 0.8287], ["O", 0.2002, 0.5219, 0.3566], ["Zr", 0.2994, 0.1884, 0.578], ["O", 0.1894, 0.8677, 0.4709], ["Al", 0.3375, 0.6919, 0.3432], ["O", 0.8354, 0.9663, 0.3352], ["O", 0.6859, 0.1669, 0.5863], ["Zr", 0.7271, 0.1461, 0.4119], ["Zr", 0.2825, 0.0202, 0.809], ["Zr", 0.688, 0.807, 0.3687], ["O", 0.431, 0.8639, 0.5033], ["O", 0.6299, 0.5127, 0.4581], ["O", 0.3305, 0.1644, 0.7446], ["Al", 0.4951, 0.8849, 0.8195], ["Al", 0.5913, 0.3763, 0.6416], ["Al", 0.5125, 0.8218, 0.4527], ["O", 0.8094, 0.9653, 0.8008], ["O", 0.6586, 0.4321, 0.5784], ["O", 0.8278, 0.7454, 0.8418], ["Al", 0.4958, 0.8603, 0.6826], ["O", 0.877, 0.2968, 0.3608], ["Al", 0.1452, 0.3291, 0.613], ["O", 0.5645, 0.3773, 0.7736], ["Zr", 0.6502, 0.8015, 0.5929], ["O", 0.3297, 0.8191, 0.3093], ["O", 0.4873, 0.0346, 0.6768], ["Zr", 0.4211, 0.0083, 0.3307], ["O", 0.8385, 0.0173, 0.6097], ["O", 0.581, 0.5016, 0.6762], ["Zr", 0.2312, 0.7259, 0.7412], ["O", 0.3166, 0.0955, 0.3076], ["O", 0.4889, 0.7007, 0.3213], ["O", 0.3623, 0.7162, 0.4146], ["O", 0.4425, 0.6491, 0.5729], ["O", 0.4192, 0.1627, 0.8576], ["O", 0.4748, 0.096, 0.5373], ["O", 0.7462, 0.1022, 0.703], ["O", 0.6471, 0.6125, 0.3452], ["Zr", 0.9194, 0.4818, 0.8235], ["Zr", 0.5703, 0.4178, 0.3876], ["Al", 0.2441, 0.5464, 0.4353], ["O", 0.8821, 0.0972, 0.437], ["O", 0.0746, 0.3943, 0.4391], ["Al", 0.7302, 0.6935, 0.4685], ["Zr", 0.0349, 0.9049, 0.4694], ["Al", 0.6989, 0.3686, 0.745], ["O", 0.8166, 0.7201, 0.7267], ["O", 0.9039, 0.5439, 0.6389], ["O", 0.4485, 0.2976, 0.5189], ["O", 0.61, 0.2293, 0.447], ["Zr", 0.2557, 0.2036, 0.3476], ["O", 0.3244, 0.7235, 0.6677], ["O", 0.7713, 0.4802, 0.8674], ["Al", 0.3528, 0.07, 0.6894], ["Al", 0.7572, 0.3009, 0.314], ["O", 0.3068, 0.373, 0.5767], ["Al", 0.2167, 0.6641, 0.8534], ["O", 0.5088, 0.5792, 0.7592], ["O", 0.4597, 0.4985, 0.2391], ["O", 0.093, 0.9728, 0.8131], ["O", 0.9792, 0.292, 0.6495], ["O", 0.3268, 0.847, 0.8394], ["O", 0.2403, 0.3751, 0.6844], ["Zr", 0.8701, 0.094, 0.5236], ["O", 0.6766, 0.3076, 0.6787], ["Zr", 0.413, 0.5632, 0.8351], ["Al", 0.1622, 0.8239, 0.6232], ["O", 0.8041, 0.7591, 0.6195], ["O", 0.6297, 0.1336, 0.3325], ["H", 0.818, 0.403, 0.2287], ["H", 0.4763, 0.5591, 0.2093], ["H", 0.3112, 0.3425, 0.2459], ["H", 0.1552, 0.277, 0.2563], ["H", 0.8041, 0.6506, 0.8478], ["H", 0.8476, 0.7858, 0.8776], ["H", 0.073, 0.4932, 0.914], ["H", 0.6507, 0.8212, 0.8304]]}, "structure_after_r2scan": {"lattice_angstrom": [[11.424, 0.0, 0.0], [-5.712, 9.894, 0.0], [0.0, 0.0, 24.629]], "sites_fractional": [["W", 0.0808, 0.5524, 0.0589], ["Se", 0.7465, 0.2181, 0.9895], ["Se", 0.7462, 0.2166, 0.1257], ["W", 0.2465, 0.8856, 0.059], ["Se", 0.9136, 0.5519, 0.9916], ["Se", 0.9129, 0.5514, 0.1263], ["W", 0.0801, 0.0516, 0.0575], ["Se", 0.7472, 0.7181, 0.9899], ["Se", 0.7456, 0.7183, 0.1257], ["W", 0.2471, 0.3841, 0.0575], ["Se", 0.913, 0.0513, 0.9896], ["Se", 0.9131, 0.0514, 0.1253], ["W", 0.414, 0.7193, 0.0581], ["Se", 0.0804, 0.3854, 0.9907], ["Se", 0.08, 0.3835, 0.1258], ["W", 0.4131, 0.2175, 0.0574], ["Se", 0.08, 0.884, 0.9902], ["Se", 0.0795, 0.886, 0.1263], ["W", 0.5803, 0.5511, 0.0576], ["Se", 0.2468, 0.2179, 0.9892], ["Se", 0.2469, 0.2175, 0.1252], ["W", 0.7462, 0.8848, 0.0575], ["Se", 0.4139, 0.5523, 0.9904], ["Se", 0.4127, 0.5514, 0.1247], ["W", 0.5802, 0.0513, 0.0576], ["Se", 0.2478, 0.7206, 0.9918], ["Se", 0.2477, 0.7191, 0.1267], ["W", 0.7468, 0.3837, 0.0582], ["Se", 0.4123, 0.0499, 0.99], ["Se", 0.4146, 0.0527, 0.1259], ["W", 0.9132, 0.7186, 0.0585], ["Se", 0.5811, 0.3839, 0.9898], ["Se", 0.5795, 0.384, 0.1255], ["W", 0.9125, 0.2177, 0.0577], ["Se", 0.5792, 0.8843, 0.9894], ["Se", 0.5808, 0.8856, 0.1258], ["Zr", 0.3844, 0.1231, 0.4663], ["O", 0.3634, 0.5106, 0.4655], ["Al", 0.9895, 0.0888, 0.3845], ["O", 0.6264, 0.8055, 0.6761], ["O", 0.2502, 0.0278, 0.6336], ["Al", 0.6578, 0.6864, 0.7102], ["Al", 0.3248, 0.6867, 0.601], ["O", 0.3007, 0.957, 0.7399], ["O", 0.2007, 0.6338, 0.4905], ["O", 0.0534, 0.3025, 0.5466], ["Zr", 0.4145, 0.3982, 0.728], ["O", 0.6207, 0.7557, 0.447], ["O", 0.8914, 0.4944, 0.5321], ["O", 0.2634, 0.7978, 0.5768], ["O", 0.8293, 0.2615, 0.4909], ["Zr", 0.6878, 0.3232, 0.5222], ["O", 0.4444, 0.2702, 0.6489], ["O", 0.2731, 0.6151, 0.7913], ["O", 0.9618, 0.9895, 0.5286], ["O", 0.302, 0.3996, 0.7916], ["Al", 0.0248, 0.4901, 0.6489], ["Zr", 0.8231, 0.1744, 0.7891], ["O", 0.9082, 0.7271, 0.4933], ["O", 0.4374, 0.0323, 0.4097], ["Zr", 0.0347, 0.4503, 0.5122], ["Zr", 0.4809, 0.5175, 0.5212], ["O", 0.0809, 0.5818, 0.89], ["O", 0.5116, 0.4946, 0.8752], ["O", 0.1051, 0.6975, 0.8036], ["O", 0.4724, 0.8635, 0.7513], ["O", 0.1072, 0.2518, 0.3535], ["Zr", 0.8557, 0.653, 0.5686], ["O", 0.3381, 0.6418, 0.8887], ["O", 0.1043, 0.5441, 0.7118], ["Al", 0.5727, 0.0182, 0.5521], ["Zr", 0.9442, 0.9341, 0.7704], ["Al", 0.2768, 0.8065, 0.5042], ["O", 0.4114, 0.2639, 0.4111], ["O", 0.1062, 0.7809, 0.6864], ["O", 0.6862, 0.6906, 0.539], ["Al", 0.0778, 0.386, 0.3685], ["O", 0.2231, 0.0936, 0.5167], ["O", 0.6438, 0.9726, 0.4039], ["O", 0.5624, 0.9301, 0.6121], ["O", 0.5757, 0.8031, 0.8427], ["O", 0.0016, 0.2177, 0.7415], ["O", 0.8715, 0.5469, 0.7489], ["Zr", 0.004, 0.9771, 0.6146], ["Zr", 0.1473, 0.4112, 0.7535], ["O", 0.761, 0.3184, 0.7946], ["Zr", 0.5869, 0.3827, 0.8563], ["O", 0.1358, 0.1843, 0.6146], ["O", 0.7212, 0.4245, 0.336], ["O", 0.9967, 0.3657, 0.8161], ["Al", 0.6712, 0.1745, 0.6575], ["O", 0.4461, 0.4291, 0.3428], ["O", 0.1611, 0.5301, 0.5986], ["Al", 0.933, 0.6709, 0.6993], ["O", 0.2736, 0.3037, 0.2609], ["O", 0.6933, 0.9731, 0.5237], ["Al", 0.5408, 0.5837, 0.309], ["O", 0.8567, 0.3575, 0.2472], ["Al", 0.9219, 0.1473, 0.676], ["O", 0.1266, 0.065, 0.4061], ["O", 0.9711, 0.0124, 0.693], ["O", 0.0463, 0.8304, 0.5817], ["O", 0.8691, 0.8578, 0.4248], ["O", 0.65, 0.0715, 0.8269], ["O", 0.2272, 0.5468, 0.3565], ["Zr", 0.3154, 0.2174, 0.5805], ["O", 0.216, 0.8976, 0.47], ["Al", 0.3679, 0.7155, 0.3429], ["O", 0.8667, 0.9927, 0.3365], ["O", 0.698, 0.1952, 0.5864], ["Zr", 0.7521, 0.1778, 0.4107], ["Zr", 0.3024, 0.048, 0.81], ["Zr", 0.7157, 0.8358, 0.3695], ["O", 0.453, 0.8809, 0.5052], ["O", 0.6494, 0.536, 0.4613], ["O", 0.3518, 0.1926, 0.745], ["Al", 0.5147, 0.9131, 0.819], ["Al", 0.6115, 0.4036, 0.6415], ["Al", 0.5371, 0.8493, 0.4526], ["O", 0.8323, 0.9954, 0.801], ["O", 0.6768, 0.4599, 0.578], ["O", 0.8461, 0.7723, 0.8409], ["Al", 0.5163, 0.8893, 0.6824], ["O", 0.9021, 0.3232, 0.3591], ["Al", 0.1642, 0.3589, 0.6132], ["O", 0.583, 0.4046, 0.7748], ["Zr", 0.6701, 0.8289, 0.5932], ["O", 0.3622, 0.8463, 0.3108], ["O", 0.5049, 0.0615, 0.6766], ["Zr", 0.4484, 0.0347, 0.3323], ["O", 0.8588, 0.0463, 0.6098], ["O", 0.6006, 0.529, 0.676], ["Zr", 0.2504, 0.7539, 0.7407], ["O", 0.3371, 0.1169, 0.3116], ["O", 0.52, 0.7232, 0.3226], ["O", 0.3874, 0.7423, 0.4143], ["O", 0.4635, 0.6742, 0.5738], ["O", 0.4402, 0.1897, 0.8581], ["O", 0.5118, 0.1219, 0.5236], ["O", 0.7633, 0.1279, 0.7024], ["O", 0.6845, 0.6433, 0.3517], ["Zr", 0.9389, 0.5097, 0.8238], ["Zr", 0.606, 0.4346, 0.3905], ["Al", 0.2661, 0.5733, 0.4351], ["O", 0.9078, 0.1291, 0.4369], ["O", 0.0941, 0.4226, 0.4383], ["Al", 0.7504, 0.7181, 0.4687], ["Zr", 0.0536, 0.9276, 0.4724], ["Al", 0.7174, 0.3964, 0.7461], ["O", 0.8357, 0.7475, 0.7263], ["O", 0.9217, 0.5713, 0.6387], ["O", 0.4654, 0.3166, 0.5208], ["O", 0.6554, 0.2929, 0.4394], ["Zr", 0.2852, 0.2359, 0.3478], ["O", 0.3449, 0.7518, 0.6672], ["O", 0.7903, 0.5097, 0.8668], ["Al", 0.3715, 0.097, 0.6904], ["Al", 0.7846, 0.3273, 0.3102], ["O", 0.3252, 0.4007, 0.5765], ["Al", 0.2353, 0.6922, 0.853], ["O", 0.5278, 0.6061, 0.7587], ["O", 0.512, 0.5264, 0.2426], ["O", 0.1131, 0.0024, 0.8132], ["O", 0.9956, 0.3199, 0.6474], ["O", 0.3467, 0.8749, 0.8394], ["O", 0.2591, 0.4038, 0.6843], ["Zr", 0.892, 0.1218, 0.5231], ["O", 0.6944, 0.3348, 0.6797], ["Zr", 0.4321, 0.5909, 0.8351], ["Al", 0.1814, 0.8519, 0.6224], ["O", 0.8243, 0.7866, 0.6202], ["O", 0.6562, 0.1618, 0.3313], ["H", 0.8596, 0.4271, 0.2245], ["H", 0.5323, 0.5847, 0.2118], ["H", 0.3585, 0.3838, 0.2473], ["H", 0.1976, 0.3109, 0.2484], ["H", 0.8223, 0.6775, 0.8474], ["H", 0.8622, 0.8123, 0.8766], ["H", 0.092, 0.5194, 0.9131], ["H", 0.6702, 0.848, 0.8309]]}, "definitions": "The barrier for holes is the channel's valence edge less the insulator's, and that for electrons is the insulator's conduction edge less the channel's. By our own rule, the glass's valence edge passes over one filled level for every 20 anions, which in oxides usually puts it 0.2 to 0.7 eV under the highest, and with nitrogen can put it further. Its conduction edge passes over up to as many empty levels that are spread over fewer than ten atoms.", "run_times": ["r²SCAN and HSE06 on the channel in our DFT code, 2 runs (3 to 12 atoms): 24 to 45 s each on 16 vCPUs (AMD EPYC, Intel Xeon).", "melt, quench and vibrations of the glass with PET-MAD, 6 runs (110 atoms): 1,083 to 4,447 s each on 4 vCPUs (AMD EPYC, Intel Xeon).", "r²SCAN relaxation of the glass in our DFT code, 6 runs (110 atoms): 102 to 348 s each on 16 vCPUs (AMD EPYC, Intel Xeon).", "levels of the glass in our DFT code, once with HSE06 and twice with dielectric-dependent PBE0, 6 runs (110 atoms): 188 to 1,112 s each on 16 vCPUs (AMD EPYC, Intel Xeon).", "melt and quench of the film with PET-MAD, 16 runs (144 atoms): 2,240 to 4,421 s each on 4 vCPUs (AMD EPYC).", "relaxation of the sheet on the film with PET-MAD and D3, 16 runs (180 atoms): 433 to 781 s each on 4 vCPUs (AMD EPYC).", "r²SCAN+rVV10 relaxation of the stack in our DFT code, 16 runs (180 atoms): 71 to 317 s each on 16 vCPUs (AMD EPYC, Intel Xeon)."]}